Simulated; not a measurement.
{"material": "amorphous Al₀.₆Si₀.₄O₀.₃₈N₀.₈₈ on GaSb", "family": "amorphous insulators on silicon, germanium and other cubic channels", "design": {"channel": "GaSb", "host": "Al", "guest": "Si", "share": 0.4, "nitrogen": 0.7}, "what": "one periodic stack of amorphous Al₀.₆Si₀.₄O₀.₃₈N₀.₈₈ and GaSb(001), with two interfaces", "formula": "Al54Ga48N86O36Sb40Si36", "method": "A stack is periodic, with two abrupt interfaces on GaSb(001), and has no native oxide, interlayer, hydrogen or fixed charge. Both of the channel's faces end in Ga. The insulator has just enough extra anions to take the electrons of the faces' cut bonds. The insulator was melted and quenched between the faces by the learned potential PET-MAD, with every mass set to 25 u, under restraints that keep the channel whole, its back bonds free of anions, the anions apart and the film unpolarised. Then r²SCAN relaxed it for up to about eight steps at one k-point, with the channel's inner planes held, and lined up the two sides by the potentials at their atoms. The insulator's edges are medians over 6 cells of the glass alone, which PET-MAD quenched and r²SCAN relaxed. They are from PBE0 with 1/ε∞ of exact exchange, in one snapshot of PET-MAD's zero-point and 300 K vibrations. The channel's edges are HSE06's at r²SCAN's lattice, with the valence edge raised as spin–orbit coupling raises r²SCAN's. The code is our DFT code, but for the channel's lattice and spin–orbit shift and the glass's ε∞, which are VASP's.", "check_against_measurements": {"summary": "This method failed its check, against internal photoemission from one group on 12 channels and photoemission from seven groups on silicon. Between channels, a change in the insulator's conduction edge over the channel's valence edge was 0.68 eV off (root mean square), where 0.5 was allowed and predicting no change gives 0.70. A change of insulator was 0.69 eV off for electrons, against 0.64, and 0.87 for holes, against 0.92. Without silica, both were about twice as far off as predicting no change. Against internal photoemission, the conduction edges of insulators other than silica lay 0.5 eV too low on silicon, on average, and 0.5 eV too high on germanium. Barriers for holes were 0.7 eV too high on average, and Al₂O₃'s and HfO₂'s on silicon 0.9 to 2.3 eV too high. Nine of the alloy channels weren't compared, SiGe among them. The channel's gap, which the barrier for electrons subtracts, is unchecked, as are the density, the permittivity and the bonds.", "properties": {}}, "caveats": ["The potential feels no long-range field, and it sets where the ions near the interface end up, and so the interface's dipole. Melting eight pairs again in r²SCAN moved their mean barriers by up to 0.7 eV, and the standard errors leave that out.", "A stack has a gap if r²SCAN gives it over 0.3 eV at its one k-point. The others are averaged in, and the mean is unsound if they are the majority.", "By our own rule, a cell is partly crystallised if its cations' strongest Bragg peak is over half a perfect crystal's. Glassy ones have 0.15 to 0.4 of it, and some lie between.", "The hybrid's gaps of these glasses can miss those of real films by about 2 eV either way. Silica's is 9.9 eV against a measured 8.9 (Afanas'ev and Stesmans, 2000)."], "this_stack": {"electron_barrier_ev": 2.516, "hole_barrier_ev": 1.935, "r2scan_gap_at_one_k_point_ev": 0.972}, "mean_of_all_stacks": {"electron_barrier_ev": 2.067, "hole_barrier_ev": 2.385, "percent_with_a_gap": 70.0}, "partly_crystallised": false, "strongest_bragg_peak_of_the_cations": 0.16, "mean_atom_of_the_channel_faces": {"bonds_to_insulator_anions": 1.875, "bonds_to_insulator_cations": 0.188, "bonds_along_the_face": 0.0, "share_with_under_four_bonds": 0.188}, "largest_force_left_ev_angstrom": 0.238, "quench_ps": 13.8, "structure_from_learned_potential": {"lattice_angstrom": [[12.272, 0.0, 0.0], [0.0, 12.272, 0.0], [0.0, 0.0, 33.878]], "sites_fractional": [["Ga", 0.0769, 0.0602, 0.4622], ["Ga", 0.2696, 0.2685, 0.4542], ["Ga", 0.0391, 0.5399, 0.4414], ["Ga", 0.2496, 0.7105, 0.457], ["Ga", 0.5138, 0.0207, 0.4462], ["Ga", 0.7426, 0.2116, 0.4539], ["Ga", 0.4733, 0.4696, 0.454], ["Ga", 0.7024, 0.7268, 0.4502], ["Sb", 0.1314, 0.3761, 0.4059], ["Sb", 0.3741, 0.1341, 0.4055], ["Sb", 0.144, 0.8804, 0.4183], ["Sb", 0.3797, 0.616, 0.4059], ["Sb", 0.6283, 0.3649, 0.4111], ["Sb", 0.8989, 0.1207, 0.4129], ["Sb", 0.6288, 0.8808, 0.4035], ["Sb", 0.8655, 0.63, 0.4102], ["Ga", 0.0005, 0.2517, 0.3626], ["Ga", 0.2491, 0.9987, 0.3639], ["Ga", 0.0045, 0.7627, 0.3672], ["Ga", 0.2523, 0.5006, 0.3603], ["Ga", 0.5038, 0.2537, 0.3617], ["Ga", 0.763, 0.0062, 0.3627], ["Ga", 0.502, 0.7502, 0.3615], ["Ga", 0.7467, 0.4961, 0.3639], ["Sb", 0.125, 0.125, 0.317], ["Sb", 0.375, 0.375, 0.317], ["Sb", 0.125, 0.625, 0.317], ["Sb", 0.375, 0.875, 0.317], ["Sb", 0.625, 0.125, 0.317], ["Sb", 0.875, 0.375, 0.317], ["Sb", 0.625, 0.625, 0.317], ["Sb", 0.875, 0.875, 0.317], ["Ga", 0.0, 0.0, 0.2717], ["Ga", 0.25, 0.25, 0.2717], ["Ga", 0.0, 0.5, 0.2717], ["Ga", 0.25, 0.75, 0.2717], ["Ga", 0.5, 0.0, 0.2717], ["Ga", 0.75, 0.25, 0.2717], ["Ga", 0.5, 0.5, 0.2717], ["Ga", 0.75, 0.75, 0.2717], ["Sb", 0.125, 0.375, 0.2264], ["Sb", 0.375, 0.125, 0.2264], ["Sb", 0.125, 0.875, 0.2264], ["Sb", 0.375, 0.625, 0.2264], ["Sb", 0.625, 0.375, 0.2264], ["Sb", 0.875, 0.125, 0.2264], ["Sb", 0.625, 0.875, 0.2264], ["Sb", 0.875, 0.625, 0.2264], ["Ga", 0.0, 0.25, 0.1811], ["Ga", 0.25, 0.0, 0.1811], ["Ga", 0.0, 0.75, 0.1811], ["Ga", 0.25, 0.5, 0.1811], ["Ga", 0.5, 0.25, 0.1811], ["Ga", 0.75, 0.0, 0.1811], ["Ga", 0.5, 0.75, 0.1811], ["Ga", 0.75, 0.5, 0.1811], ["Sb", 0.125, 0.125, 0.1358], ["Sb", 0.375, 0.375, 0.1358], ["Sb", 0.125, 0.625, 0.1358], ["Sb", 0.375, 0.875, 0.1358], ["Sb", 0.625, 0.125, 0.1358], ["Sb", 0.875, 0.375, 0.1358], ["Sb", 0.625, 0.625, 0.1358], ["Sb", 0.875, 0.875, 0.1358], ["Ga", 0.0037, 0.9963, 0.0927], ["Ga", 0.2545, 0.2475, 0.0894], ["Ga", 0.9985, 0.5007, 0.0885], ["Ga", 0.2461, 0.756, 0.0897], ["Ga", 0.5074, 0.9957, 0.0878], ["Ga", 0.7511, 0.2509, 0.0896], ["Ga", 0.5039, 0.4955, 0.0903], ["Ga", 0.747, 0.7562, 0.0889], ["Sb", 0.1272, 0.3716, 0.0443], ["Sb", 0.385, 0.1302, 0.0417], ["Sb", 0.1186, 0.8793, 0.0431], ["Sb", 0.3857, 0.6338, 0.0472], ["Sb", 0.6192, 0.3663, 0.0415], ["Sb", 0.8856, 0.1215, 0.0488], ["Sb", 0.6222, 0.8664, 0.04], ["Sb", 0.875, 0.6337, 0.0405], ["Ga", 0.0204, 0.2217, 0.9996], ["Ga", 0.2459, 0.0121, 0.9994], ["Ga", 0.9713, 0.7857, 0.992], ["Ga", 0.2501, 0.5172, 0.0065], ["Ga", 0.4722, 0.2696, 0.9853], ["Ga", 0.773, 0.9879, 0.003], ["Ga", 0.5081, 0.7036, 0.9865], ["Ga", 0.7059, 0.5367, 0.0067], ["N", 0.6605, 0.562, 0.814], ["N", 0.9629, 0.9743, 0.7168], ["Al", 0.8612, 0.712, 0.753], ["Si", 0.4574, 0.8495, 0.8298], ["Al", 0.762, 0.136, 0.8608], ["Al", 0.8776, 0.2046, 0.7792], ["N", 0.7823, 0.6402, 0.8983], ["N", 0.6893, 0.3075, 0.6794], ["O", 0.0449, 0.9914, 0.8451], ["N", 0.8967, 0.4212, 0.6939], ["N", 0.3582, 0.3617, 0.4871], ["N", 0.4943, 0.8137, 0.9503], ["O", 0.8607, 0.512, 0.6077], ["Si", 0.0898, 0.5368, 0.787], ["N", 0.5382, 0.7226, 0.6263], ["Si", 0.6001, 0.2, 0.6715], ["N", 0.5254, 0.8436, 0.5542], ["Si", 0.8887, 0.9566, 0.76], ["N", 0.6415, 0.8571, 0.6911], ["O", 0.3914, 0.3826, 0.5592], ["O", 0.1247, 0.6635, 0.7914], ["N", 0.341, 0.7363, 0.5768], ["Al", 0.1968, 0.534, 0.699], ["Si", 0.6605, 0.5872, 0.9157], ["N", 0.2616, 0.6451, 0.8779], ["N", 0.7789, 0.924, 0.5858], ["N", 0.4767, 0.0328, 0.9337], ["O", 0.0134, 0.3168, 0.8725], ["Al", 0.638, 0.9185, 0.5752], ["N", 0.2288, 0.2336, 0.7232], ["Al", 0.0108, 0.7336, 0.8106], ["N", 0.5423, 0.4735, 0.5048], ["N", 0.4925, 0.525, 0.6726], ["N", 0.2306, 0.672, 0.6828], ["N", 0.6107, 0.4564, 0.9038], ["Al", 0.0482, 0.0601, 0.8909], ["N", 0.1974, 0.5473, 0.9559], ["Si", 0.407, 0.9138, 0.9356], ["Al", 0.8548, 0.4542, 0.7923], ["N", 0.1432, 0.4523, 0.8234], ["Si", 0.5294, 0.7711, 0.9037], ["Al", 0.2625, 0.1469, 0.8492], ["N", 0.6488, 0.8373, 0.8914], ["N", 0.5464, 0.6376, 0.8917], ["Al", 0.1154, 0.9299, 0.7214], ["Si", 0.0385, 0.3931, 0.5579], ["Al", 0.2355, 0.3652, 0.7496], ["Al", 0.3626, 0.624, 0.54], ["Al", 0.9237, 0.8653, 0.6806], ["Si", 0.477, 0.7411, 0.5829], ["Al", 0.8339, 0.2393, 0.5534], ["N", 0.0258, 0.1403, 0.6582], ["Si", 0.2823, 0.4038, 0.5308], ["O", 0.7498, 0.7602, 0.8283], ["Al", 0.9088, 0.1063, 0.694], ["Al", 0.2808, 0.5135, 0.8498], ["Si", 0.4271, 0.5276, 0.7159], ["N", 0.2781, 0.9237, 0.9545], ["N", 0.5311, 0.9657, 0.823], ["Al", 0.0682, 0.6016, 0.9407], ["N", 0.1277, 0.6202, 0.4727], ["Al", 0.3192, 0.9608, 0.6998], ["N", 0.3383, 0.2192, 0.9436], ["N", 0.6182, 0.594, 0.9661], ["Al", 0.6432, 0.316, 0.9071], ["N", 0.3999, 0.5367, 0.8177], ["Si", 0.1285, 0.6036, 0.5239], ["Al", 0.6584, 0.0209, 0.7882], ["Si", 0.3192, 0.7499, 0.7094], ["N", 0.0175, 0.5288, 0.544], ["N", 0.7628, 0.0648, 0.9534], ["O", 0.5068, 0.6233, 0.5551], ["Al", 0.4063, 0.6702, 0.7903], ["Al", 0.0999, 0.7974, 0.5841], ["N", 0.0485, 0.5603, 0.677], ["N", 0.847, 0.7562, 0.702], ["Si", 0.2938, 0.5838, 0.9212], ["O", 0.247, 0.2544, 0.6457], ["N", 0.1467, 0.2093, 0.815], ["Si", 0.0743, 0.325, 0.8266], ["N", 0.0492, 0.7487, 0.9442], ["N", 0.2496, 0.534, 0.533], ["Al", 0.6263, 0.1444, 0.5169], ["N", 0.3115, 0.4407, 0.7067], ["Si", 0.6569, 0.6957, 0.8026], ["Si", 0.6143, 0.5852, 0.5245], ["N", 0.4065, 0.1706, 0.8664], ["Si", 0.7947, 0.3312, 0.7127], ["Al", 0.4988, 0.8063, 0.5013], ["N", 0.9466, 0.3282, 0.8026], ["O", 0.1645, 0.3233, 0.9361], ["N", 0.3535, 0.7373, 0.4996], ["Si", 0.6964, 0.9856, 0.7005], ["N", 0.6099, 0.6947, 0.4907], ["O", 0.5355, 0.2472, 0.5255], ["N", 0.2602, 0.8555, 0.7344], ["Si", 0.9872, 0.4996, 0.7194], ["Al", 0.2555, 0.1257, 0.762], ["N", 0.7765, 0.2699, 0.8927], ["O", 0.0329, 0.9682, 0.9318], ["Si", 0.2025, 0.1873, 0.9376], ["Al", 0.0132, 0.783, 0.8899], ["N", 0.1173, 0.1459, 0.5783], ["Si", 0.7342, 0.467, 0.5893], ["N", 0.75, 0.9749, 0.7479], ["O", 0.4145, 0.4109, 0.97], ["N", 0.5094, 0.4686, 0.7502], ["O", 0.6767, 0.6388, 0.6766], ["Si", 0.5293, 0.0814, 0.5978], ["N", 0.3906, 0.6554, 0.7356], ["Al", 0.8717, 0.3285, 0.8551], ["Al", 0.1629, 0.1631, 0.6809], ["Si", 0.5823, 0.6003, 0.6458], ["Al", 0.5311, 0.8482, 0.6565], ["O", 0.3751, 0.0683, 0.7283], ["O", 0.0058, 0.894, 0.5565], ["N", 0.4745, 0.9527, 0.4911], ["N", 0.976, 0.5079, 0.9173], ["N", 0.9294, 0.8277, 0.7815], ["N", 0.1492, 0.7329, 0.5398], ["Al", 0.0238, 0.3631, 0.9231], ["Al", 0.6415, 0.2872, 0.7938], ["Si", 0.4476, 0.4205, 0.7931], ["O", 0.7651, 0.2317, 0.8173], ["N", 0.9457, 0.9234, 0.6291], ["O", 0.0614, 0.8069, 0.6889], ["N", 0.8778, 0.8595, 0.8847], ["O", 0.6382, 0.0923, 0.8845], ["N", 0.5968, 0.0828, 0.6978], ["N", 0.1768, 0.1281, 0.8947], ["O", 0.866, 0.8853, 0.9755], ["Si", 0.2715, 0.8002, 0.5376], ["Si", 0.7102, 0.741, 0.7045], ["O", 0.047, 0.0696, 0.5159], ["N", 0.4805, 0.2647, 0.6881], ["N", 0.2555, 0.9371, 0.5334], ["Si", 0.2746, 0.7797, 0.8655], ["Al", 0.0701, 0.0752, 0.803], ["N", 0.7494, 0.0051, 0.8313], ["O", 0.7584, 0.2007, 0.5107], ["Si", 0.088, 0.2015, 0.5295], ["O", 0.3427, 0.3419, 0.7831], ["N", 0.411, 0.8388, 0.8822], ["Al", 0.6485, 0.5172, 0.7625], ["Si", 0.9001, 0.8602, 0.5839], ["N", 0.9758, 0.6687, 0.8567], ["N", 0.7921, 0.0332, 0.6668], ["N", 0.8617, 0.139, 0.5937], ["N", 0.3226, 0.805, 0.8158], ["Al", 0.5763, 0.4018, 0.6647], ["Al", 0.3981, 0.9797, 0.5366], ["O", 0.6256, 0.1138, 0.4655], ["O", 0.556, 0.9623, 0.6203], ["N", 0.7337, 0.5596, 0.5493], ["Al", 0.498, 0.1446, 0.7311], ["N", 0.5553, 0.2278, 0.9374], ["O", 0.3963, 0.6177, 0.9494], ["Al", 0.6201, 0.0843, 0.9364], ["Si", 0.8322, 0.0221, 0.6189], ["N", 0.5276, 0.7477, 0.8074], ["Si", 0.7673, 0.7725, 0.8764], ["Al", 0.3064, 0.3663, 0.9361], ["N", 0.9532, 0.2635, 0.9537], ["Al", 0.0855, 0.995, 0.6401], ["N", 0.1521, 0.0108, 0.7657], ["Al", 0.9576, 0.4582, 0.6437], ["Al", 0.8501, 0.1821, 0.9302], ["Al", 0.5602, 0.5082, 0.8492], ["N", 0.6309, 0.4858, 0.6209], ["N", 0.9729, 0.2852, 0.5346], ["N", 0.8564, 0.2136, 0.7266], ["Si", 0.9005, 0.5715, 0.8802], ["N", 0.3219, 0.061, 0.8063], ["N", 0.9421, 0.5622, 0.766], ["Si", 0.4369, 0.159, 0.9143], ["N", 0.1908, 0.0127, 0.6794], ["N", 0.5475, 0.369, 0.8229], ["O", 0.1581, 0.1966, 0.4839], ["N", 0.7428, 0.394, 0.7585], ["Al", 0.8835, 0.5961, 0.5634], ["O", 0.8581, 0.4745, 0.8476], ["N", 0.1725, 0.3324, 0.5476], ["N", 0.5659, 0.1539, 0.7811], ["Al", 0.1498, 0.8762, 0.9333], ["O", 0.1568, 0.9228, 0.6029], ["O", 0.3976, 0.8476, 0.6796], ["O", 0.6177, 0.0616, 0.56], ["N", 0.1177, 0.469, 0.7428], ["Al", 0.1261, 0.9964, 0.5564], ["N", 0.8957, 0.0861, 0.8886], ["O", 0.5741, 0.181, 0.6234], ["Al", 0.6371, 0.9605, 0.8621], ["Al", 0.8776, 0.9593, 0.9283], ["Al", 0.894, 0.9776, 0.8429], ["Si", 0.4748, 0.36, 0.5218], ["Al", 0.2661, 0.9232, 0.785], ["Al", 0.4819, 0.507, 0.9321], ["Al", 0.1796, 0.2725, 0.6004], ["N", 0.0362, 0.3559, 0.6094], ["Al", 0.9885, 0.1988, 0.6102], ["N", 0.7053, 0.6795, 0.7532], ["O", 0.1511, 0.1346, 0.9787], ["Si", 0.1018, 0.6943, 0.6665], ["O", 0.4148, 0.0766, 0.5753], ["N", 0.9253, 0.0656, 0.7909], ["O", 0.8935, 0.7317, 0.5754], ["N", 0.1585, 0.8377, 0.8812], ["O", 0.0763, 0.7055, 0.6208], ["Al", 0.4611, 0.103, 0.8216], ["O", 0.7589, 0.3452, 0.5747], ["N", 0.3436, 0.4627, 0.8987], ["Al", 0.3359, 0.2988, 0.6863]]}, "structure_after_r2scan": {"lattice_angstrom": [[12.272, 0.0, 0.0], [0.0, 12.272, 0.0], [0.0, 0.0, 33.878]], "sites_fractional": [["Ga", 0.0573, 0.0532, 0.4636], ["Ga", 0.2468, 0.2637, 0.4555], ["Ga", 0.0303, 0.5346, 0.4425], ["Ga", 0.2342, 0.7041, 0.4571], ["Ga", 0.4983, 0.0147, 0.4474], ["Ga", 0.7308, 0.205, 0.4552], ["Ga", 0.5216, 0.5183, 0.4528], ["Ga", 0.6927, 0.712, 0.449], ["Sb", 0.1215, 0.3733, 0.4054], ["Sb", 0.3657, 0.1366, 0.407], ["Sb", 0.1395, 0.8814, 0.4188], ["Sb", 0.3714, 0.6128, 0.4067], ["Sb", 0.6336, 0.37, 0.4112], ["Sb", 0.8886, 0.1168, 0.4132], ["Sb", 0.6166, 0.8745, 0.4057], ["Sb", 0.8621, 0.6283, 0.4098], ["Ga", 0.994, 0.2466, 0.3625], ["Ga", 0.2483, 0.9987, 0.364], ["Ga", 0.0036, 0.7643, 0.3673], ["Ga", 0.2481, 0.4951, 0.3602], ["Ga", 0.5014, 0.2548, 0.3633], ["Ga", 0.7554, 0.999, 0.3638], ["Ga", 0.4934, 0.7437, 0.3618], ["Ga", 0.7481, 0.4945, 0.3624], ["Sb", 0.125, 0.125, 0.317], ["Sb", 0.375, 0.375, 0.317], ["Sb", 0.125, 0.625, 0.317], ["Sb", 0.375, 0.875, 0.317], ["Sb", 0.625, 0.125, 0.317], ["Sb", 0.875, 0.375, 0.317], ["Sb", 0.625, 0.625, 0.317], ["Sb", 0.875, 0.875, 0.317], ["Ga", 0.0, 0.0, 0.2717], ["Ga", 0.25, 0.25, 0.2717], ["Ga", 0.0, 0.5, 0.2717], ["Ga", 0.25, 0.75, 0.2717], ["Ga", 0.5, 0.0, 0.2717], ["Ga", 0.75, 0.25, 0.2717], ["Ga", 0.5, 0.5, 0.2717], ["Ga", 0.75, 0.75, 0.2717], ["Sb", 0.125, 0.375, 0.2264], ["Sb", 0.375, 0.125, 0.2264], ["Sb", 0.125, 0.875, 0.2264], ["Sb", 0.375, 0.625, 0.2264], ["Sb", 0.625, 0.375, 0.2264], ["Sb", 0.875, 0.125, 0.2264], ["Sb", 0.625, 0.875, 0.2264], ["Sb", 0.875, 0.625, 0.2264], ["Ga", 0.0, 0.25, 0.1811], ["Ga", 0.25, 0.0, 0.1811], ["Ga", 0.0, 0.75, 0.1811], ["Ga", 0.25, 0.5, 0.1811], ["Ga", 0.5, 0.25, 0.1811], ["Ga", 0.75, 0.0, 0.1811], ["Ga", 0.5, 0.75, 0.1811], ["Ga", 0.75, 0.5, 0.1811], ["Sb", 0.125, 0.125, 0.1358], ["Sb", 0.375, 0.375, 0.1358], ["Sb", 0.125, 0.625, 0.1358], ["Sb", 0.375, 0.875, 0.1358], ["Sb", 0.625, 0.125, 0.1358], ["Sb", 0.875, 0.375, 0.1358], ["Sb", 0.625, 0.625, 0.1358], ["Sb", 0.875, 0.875, 0.1358], ["Ga", 0.0013, 0.9978, 0.0931], ["Ga", 0.2507, 0.2495, 0.0892], ["Ga", 0.0027, 0.4974, 0.0881], ["Ga", 0.2469, 0.7535, 0.089], ["Ga", 0.5006, 0.9994, 0.0884], ["Ga", 0.7453, 0.2551, 0.0893], ["Ga", 0.4997, 0.4989, 0.0896], ["Ga", 0.7498, 0.7519, 0.0899], ["Sb", 0.1295, 0.3729, 0.0422], ["Sb", 0.3739, 0.1256, 0.0412], ["Sb", 0.1101, 0.8745, 0.0439], ["Sb", 0.3851, 0.6361, 0.0452], ["Sb", 0.6095, 0.365, 0.0401], ["Sb", 0.8792, 0.1232, 0.0502], ["Sb", 0.6239, 0.8695, 0.043], ["Sb", 0.874, 0.629, 0.0411], ["Ga", 0.009, 0.2254, 0.0009], ["Ga", 0.2288, 0.0092, 1.0], ["Ga", 0.9585, 0.7853, 0.9929], ["Ga", 0.2646, 0.5129, 0.0009], ["Ga", 0.4487, 0.2684, 0.9856], ["Ga", 0.7665, 0.9915, 0.0049], ["Ga", 0.5279, 0.7233, 0.9925], ["Ga", 0.7027, 0.5355, 0.0078], ["N", 0.6415, 0.5573, 0.8148], ["N", 0.9425, 0.9669, 0.7175], ["Al", 0.8406, 0.7047, 0.7534], ["Si", 0.4384, 0.8436, 0.8311], ["Al", 0.7414, 0.1315, 0.8625], ["Al", 0.8578, 0.1981, 0.7802], ["N", 0.7607, 0.6354, 0.8981], ["N", 0.6687, 0.2967, 0.6798], ["O", 0.0228, 0.9843, 0.846], ["N", 0.8761, 0.4132, 0.695], ["N", 0.3244, 0.3459, 0.4912], ["N", 0.473, 0.8072, 0.952], ["O", 0.8414, 0.5035, 0.6088], ["Si", 0.068, 0.5287, 0.7875], ["N", 0.5232, 0.7108, 0.6257], ["Si", 0.5797, 0.1887, 0.6714], ["N", 0.5485, 0.8078, 0.5484], ["Si", 0.8679, 0.9491, 0.7606], ["N", 0.6209, 0.8488, 0.6906], ["O", 0.378, 0.3757, 0.5591], ["O", 0.1038, 0.6552, 0.7921], ["N", 0.3404, 0.7445, 0.5744], ["Al", 0.1767, 0.5255, 0.7], ["Si", 0.6419, 0.5844, 0.9189], ["N", 0.2388, 0.6394, 0.8771], ["N", 0.7611, 0.9193, 0.5874], ["N", 0.4572, 0.0281, 0.9354], ["O", 0.9908, 0.3125, 0.8735], ["Al", 0.6238, 0.9089, 0.5732], ["N", 0.2095, 0.2255, 0.724], ["Al", 0.9913, 0.7275, 0.8113], ["N", 0.5301, 0.4525, 0.5038], ["N", 0.4717, 0.5154, 0.6732], ["N", 0.2109, 0.6629, 0.6836], ["N", 0.5897, 0.4532, 0.9077], ["Al", 0.0287, 0.0539, 0.8914], ["N", 0.1729, 0.5384, 0.9561], ["Si", 0.388, 0.9088, 0.937], ["Al", 0.8336, 0.4478, 0.7927], ["N", 0.1216, 0.4458, 0.8242], ["Si", 0.5072, 0.7654, 0.9054], ["Al", 0.2416, 0.1406, 0.8496], ["N", 0.6265, 0.8307, 0.8921], ["N", 0.5241, 0.6306, 0.895], ["Al", 0.0956, 0.9218, 0.7222], ["Si", 0.0176, 0.3878, 0.5593], ["Al", 0.216, 0.357, 0.7503], ["Al", 0.3435, 0.6213, 0.5407], ["Al", 0.9052, 0.8563, 0.6818], ["Si", 0.4771, 0.7284, 0.5798], ["Al", 0.8138, 0.232, 0.5546], ["N", 0.006, 0.1319, 0.6596], ["Si", 0.2628, 0.396, 0.5336], ["O", 0.7293, 0.7561, 0.829], ["Al", 0.8881, 0.0991, 0.695], ["Al", 0.2593, 0.5076, 0.8491], ["Si", 0.4073, 0.5189, 0.7167], ["N", 0.2591, 0.9193, 0.9554], ["N", 0.5111, 0.9604, 0.8244], ["Al", 0.0445, 0.5965, 0.9424], ["N", 0.114, 0.6162, 0.475], ["Al", 0.3002, 0.9513, 0.6998], ["N", 0.3181, 0.2153, 0.9443], ["N", 0.6207, 0.6078, 0.9694], ["Al", 0.6223, 0.3123, 0.9086], ["N", 0.3829, 0.5322, 0.8192], ["Si", 0.1136, 0.5983, 0.5263], ["Al", 0.6383, 0.015, 0.7892], ["Si", 0.2999, 0.7411, 0.7099], ["N", 0.9994, 0.5244, 0.5456], ["N", 0.7443, 0.0624, 0.9553], ["O", 0.4876, 0.6042, 0.554], ["Al", 0.3875, 0.6648, 0.791], ["Al", 0.0803, 0.7915, 0.5856], ["N", 0.0279, 0.5525, 0.6782], ["N", 0.8262, 0.748, 0.7024], ["Si", 0.2651, 0.5779, 0.9205], ["O", 0.2254, 0.2468, 0.6464], ["N", 0.1232, 0.2014, 0.817], ["Si", 0.0526, 0.3182, 0.8276], ["N", 0.0315, 0.7449, 0.9449], ["N", 0.2327, 0.528, 0.537], ["Al", 0.6057, 0.1354, 0.5156], ["N", 0.2914, 0.4327, 0.7078], ["Si", 0.6376, 0.6907, 0.8031], ["Si", 0.596, 0.5627, 0.525], ["N", 0.3862, 0.1641, 0.8673], ["Si", 0.7733, 0.3228, 0.7132], ["Al", 0.4742, 0.8076, 0.5017], ["N", 0.9259, 0.3225, 0.8034], ["O", 0.1423, 0.316, 0.936], ["N", 0.335, 0.735, 0.4994], ["Si", 0.6757, 0.9769, 0.701], ["N", 0.588, 0.6528, 0.4826], ["O", 0.5042, 0.2297, 0.5199], ["N", 0.2421, 0.8476, 0.735], ["Si", 0.9666, 0.4915, 0.7202], ["Al", 0.2367, 0.1154, 0.7615], ["N", 0.7558, 0.2661, 0.8942], ["O", 0.0142, 0.9627, 0.9323], ["Si", 0.1829, 0.1811, 0.938], ["Al", 0.9923, 0.7791, 0.8907], ["N", 0.0943, 0.1396, 0.5789], ["Si", 0.7153, 0.4575, 0.5909], ["N", 0.7288, 0.9668, 0.7488], ["O", 0.3826, 0.4099, 0.972], ["N", 0.4896, 0.4608, 0.7514], ["O", 0.6548, 0.6284, 0.6786], ["Si", 0.5075, 0.069, 0.5963], ["N", 0.3714, 0.6473, 0.7365], ["Al", 0.8494, 0.3236, 0.8555], ["Al", 0.1433, 0.1548, 0.6817], ["Si", 0.5631, 0.5898, 0.6466], ["Al", 0.5105, 0.8367, 0.6554], ["O", 0.3553, 0.0587, 0.7289], ["O", 0.9841, 0.8846, 0.5574], ["N", 0.452, 0.9555, 0.4944], ["N", 0.9518, 0.5037, 0.9185], ["N", 0.9094, 0.8201, 0.7819], ["N", 0.1381, 0.7271, 0.5429], ["Al", 0.0018, 0.3598, 0.9239], ["Al", 0.6214, 0.2814, 0.7945], ["Si", 0.4279, 0.415, 0.7944], ["O", 0.7457, 0.2274, 0.819], ["N", 0.9265, 0.9154, 0.6306], ["O", 0.0421, 0.7978, 0.691], ["N", 0.8559, 0.8551, 0.8861], ["O", 0.6196, 0.087, 0.8871], ["N", 0.5746, 0.0727, 0.6983], ["N", 0.1584, 0.1196, 0.8957], ["O", 0.8527, 0.8854, 0.9776], ["Si", 0.2559, 0.8005, 0.5379], ["Si", 0.6895, 0.7331, 0.7047], ["O", 0.0196, 0.0636, 0.5167], ["N", 0.4605, 0.2559, 0.688], ["N", 0.2269, 0.9363, 0.5315], ["Si", 0.2536, 0.7739, 0.8658], ["Al", 0.0494, 0.0671, 0.8038], ["N", 0.7281, 0.0017, 0.8329], ["O", 0.7375, 0.1946, 0.5119], ["Si", 0.0638, 0.1956, 0.5304], ["O", 0.3207, 0.3391, 0.785], ["N", 0.3902, 0.8325, 0.8836], ["Al", 0.6283, 0.5117, 0.763], ["Si", 0.8796, 0.8521, 0.5857], ["N", 0.9556, 0.6643, 0.8578], ["N", 0.7709, 0.0281, 0.6677], ["N", 0.843, 0.1324, 0.5948], ["N", 0.3045, 0.7989, 0.8165], ["Al", 0.5548, 0.3914, 0.6655], ["Al", 0.3571, 0.0023, 0.5319], ["O", 0.6166, 0.1022, 0.4644], ["O", 0.5296, 0.9463, 0.6167], ["N", 0.7155, 0.5489, 0.5505], ["Al", 0.4776, 0.1367, 0.7314], ["N", 0.5335, 0.2245, 0.9388], ["O", 0.3668, 0.6109, 0.9491], ["Al", 0.6005, 0.0813, 0.9388], ["Si", 0.8132, 0.0162, 0.6202], ["N", 0.5084, 0.7422, 0.8085], ["Si", 0.7462, 0.7677, 0.8771], ["Al", 0.2821, 0.3609, 0.9356], ["N", 0.9327, 0.2618, 0.956], ["Al", 0.0661, 0.9881, 0.6409], ["N", 0.1318, 0.0023, 0.7666], ["Al", 0.9371, 0.4494, 0.6449], ["Al", 0.8315, 0.1794, 0.9316], ["Al", 0.5418, 0.5039, 0.8497], ["N", 0.6124, 0.4758, 0.6225], ["N", 0.9507, 0.2814, 0.5354], ["N", 0.836, 0.2062, 0.7278], ["Si", 0.879, 0.5673, 0.8808], ["N", 0.3017, 0.0553, 0.8067], ["N", 0.9217, 0.555, 0.7665], ["Si", 0.4165, 0.1534, 0.9152], ["N", 0.1713, 0.0044, 0.6802], ["N", 0.5283, 0.3637, 0.8246], ["O", 0.1341, 0.1874, 0.4845], ["N", 0.7215, 0.3869, 0.7592], ["Al", 0.8639, 0.5881, 0.5647], ["O", 0.8372, 0.4699, 0.8481], ["N", 0.15, 0.3275, 0.5498], ["N", 0.5458, 0.1479, 0.7817], ["Al", 0.1314, 0.8713, 0.9336], ["O", 0.1358, 0.9177, 0.603], ["O", 0.3777, 0.8368, 0.6795], ["O", 0.5955, 0.0512, 0.5586], ["N", 0.0967, 0.4601, 0.7437], ["Al", 0.0987, 0.9907, 0.5569], ["N", 0.8761, 0.0819, 0.8902], ["O", 0.5537, 0.1647, 0.6235], ["Al", 0.6161, 0.9565, 0.8638], ["Al", 0.8596, 0.9559, 0.9292], ["Al", 0.8727, 0.9738, 0.8436], ["Si", 0.4471, 0.346, 0.5177], ["Al", 0.2468, 0.916, 0.7854], ["Al", 0.4525, 0.5109, 0.9269], ["Al", 0.1566, 0.2663, 0.6014], ["N", 0.0148, 0.3484, 0.611], ["Al", 0.9679, 0.1923, 0.6121], ["N", 0.6847, 0.6732, 0.7538], ["O", 0.1339, 0.1312, 0.9799], ["Si", 0.0821, 0.6861, 0.6679], ["O", 0.3907, 0.0739, 0.5752], ["N", 0.9039, 0.0581, 0.7919], ["O", 0.8721, 0.7236, 0.5772], ["N", 0.1388, 0.8336, 0.8814], ["O", 0.0566, 0.7003, 0.6224], ["Al", 0.4403, 0.097, 0.8222], ["O", 0.739, 0.336, 0.5766], ["N", 0.3204, 0.4568, 0.8981], ["Al", 0.316, 0.2915, 0.6864]]}, "definitions": "The barrier for holes is the channel's valence edge less the insulator's, and that for electrons is the insulator's conduction edge less the channel's. By our own rule, the glass's valence edge passes over one filled level for every 20 anions, which in oxides usually puts it 0.2 to 0.7 eV under the highest, and with nitrogen can put it further. Its conduction edge passes over up to as many empty levels that are spread over fewer than ten atoms.", "run_times": ["r²SCAN and HSE06 on the channel's crystal in our DFT code (8 atoms): 64 s on 16 vCPUs (AMD EPYC).", "melt, quench and vibrations of the glass with PET-MAD, 6 runs (131 atoms): 1,250 to 4,583 s each on 4 vCPUs (AMD EPYC, Intel Xeon).", "r²SCAN relaxation of the glass in our DFT code, 6 runs (131 atoms): 103 to 404 s each on 16 vCPUs (AMD EPYC, Intel Xeon).", "levels of the glass in our DFT code, once with HSE06 and twice with dielectric-dependent PBE0, 6 runs (131 atoms): 139 to 274 s each on 16 vCPUs (AMD EPYC).", "melt and quench of the insulator on the channel with PET-MAD, 10 runs (300 atoms): 1,327 to 4,661 s each on 16 vCPUs (AMD EPYC).", "r²SCAN relaxation of the stack in our DFT code, 10 runs (300 atoms): 220 to 861 s each on 16 vCPUs (AMD EPYC, Intel Xeon)."]}